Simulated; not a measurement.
{"formula": "CuPdSbS3", "space_group": "P2_12_12_1", "property": "point defect", "of": {"defect": "N on S's site", "site": ["S", "4a", 0.2203, 0.1284, 0.9134]}, "method": {"name": "DD-RSH-CAM supercell at one k-point, with the atoms held where r²SCAN left them after a search in PBEsol, and corrected for its size", "program": "VASP 6.6.1, with our DFT code for the band gap and the permittivities, and pydefect 0.10.1 for the correction", "known_error": "Four deep acceptors' levels were 0.4 to 1.2 eV deeper than measured."}, "notes": ["Charges from +1 to −1 were calculated, in a supercell of 96 atoms whose images lie 12.6 Å apart. There, at one mean-value k-point, away from Γ, VASP relaxed twelve defect structures with PBEsol, and then, with r²SCAN, the best at each charge that the defect held. A relaxation stops, often at its first step in the second functional, once it is predicted to gain under 4 meV more in the first or 8 meV in the second, and that gain is counted. One that runs out of steps may have up to 50 meV left. The size correction (after Kumagai and Oba) uses a static permittivity of 20 to 29 by axis. Of three sites it is on the one that is lowest at a charge of −1, by 0.10 and 0.22 eV in PBEsol. Its other charges were started only there, and on another site its levels may differ.", "This method can miss carriers that trap themselves on low-spin Co in its oxides, so it may miss one on Pd here, and a shallow level may in truth be deep.", "Only the nearest neighbours are listed, so longer bonds may be left out.", "A shallow level's depth isn't the hybrid's own, since the model takes its mass and permittivity from the study in r²SCAN.", "The remaining notes are on the crystal's structure and ground state.", "r²SCAN puts Cu's and Ag's filled d levels too high, so such a compound's gap is typically 0.6 to 1.1 eV too narrow, and can close."], "caution": "Some of these results are doubtful; see the notes after them.", "structure": {"cell": {"a": 5.013, "b": 7.557, "c": 12.714}, "sites": [["Cu", "4a", 0.0266, 0.1184, 0.4361], ["Pd", "4a", 0.0059, 0.6303, 0.7508], ["Sb", "4a", 0.0417, 0.1241, 0.1278], ["S", "4a", 0.2203, 0.1284, 0.9134], ["S", "4a", 0.2284, 0.6295, 0.9161], ["S", "4a", 0.2491, 0.379, 0.7054]], "relaxed_in": "r²SCAN", "starting_structure": "a calculated one from the Open Quantum Materials Database"}, "values": {"host_band_gap_eV": 1.42, "stable_charges": [0, -1], "transition_levels": [{"charges": "0/-1", "above_valence_band_eV": 0.03, "below_conduction_band_eV": 1.4, "kind": "shallow acceptor"}]}, "ground_state": {"method": "r²SCAN", "program": "our DFT code", "energy_above_hull_meV_per_atom": 0, "magnetic_order": "none"}, "notes_on_the_results": {"notes": ["VASP then ran DD-RSH-CAM on three of the defect's structures and on the perfect cell, with the atoms held. Those are the states that were stable in r²SCAN or might become so, and the hybrid hasn't tested any other charge. The valence-band top is the perfect cell's highest level, moved by r²SCAN's step from its k-point to the true top, and the gap of 1.4 eV is DD-RSH-CAM's by our DFT code. These values leave out spin–orbit coupling, which narrows the ground state's gap by 0.03 eV. DD-RSH-CAM's share of exact exchange falls from 100% at short range to 6% at long range, which is the inverse of the crystal's electronic permittivity, and is half way between at 0.4 Å. Where a band edge is made of d levels whose shell isn't full, DD-RSH-CAM's gap can be far too wide: by 1 to 3 eV in the monoxides from MnO to NiO (Liu et al., 2020, J. Phys.: Condens. Matter 32, 015502). In our tests it is 0.7 eV too wide in TiO₂, whose shell is empty, and in LiCoO₂, whose cobalt has no moment, it is 6.5 eV where HSE06 gives 4.2. In our tests DD-RSH-CAM gives Cu₂O its measured gap, but makes those of CuCl, CuBr and CuI 0.5 to 0.8 eV too wide.", "As the Fermi level rises through the gap, the defect's charge goes from 0 to −1. (0/−1) is shallow: no deeper state of its hole was found, and a hydrogen-like model with a calculated band mass of 1 free-electron masses binds it by roughly 0.026 eV. No positive state was found to be stable in the gap (though +1 misses by only 0.01 eV).", "Counting from the valence-band top, the study from r²SCAN's energies, in HSE06's gap of 1.3 eV, has (0/−1) shallow, about 0.026 eV from the valence-band top by a hydrogen-like model.", "At a charge of −1, it has 1 Cu at 2.05 Å, 2 Sb at 2.11 to 2.19 Å and 1 Pd at 2.21 Å, where S had 1 Cu at 2.27 Å, 1 Pd at 2.38 Å and 1 Sb at 2.52 Å.", "In DD-RSH-CAM some of the charge is in a band at a charge of 0, so that state is left out.", "These further numbers aren't settled. A state at a charge of 0 isn't counted, since some of the charge is in a band. If it is counted, then by DD-RSH-CAM's own states, at +1, 0 and −1, (0/−1) lies 0.15 eV above the valence-band top. The energy of so spread a hole depends on the cell. At its one k-point, the perfect crystal's highest filled level lies 0.14 eV below the valence-band top, and the hole gains up to 0.09 eV by exchange with itself."]}, "run_times": {"this_property": ["Our DFT code, r²SCAN DFPT permittivity and Born charges with their ground state (24 atoms, 96 k-points, further k-points of its own for the field's response): 10 s on one H100 GPU.", "Our DFT code, RPA@r²SCAN dielectric matrix at one q-point with its ground state (24 atoms, 2 k-points, 2,009 empty bands, 150 eV screening cutoff): 3.5 min on 16 vCPUs (Intel Xeon).", "Our DFT code, DD-RSH-CAM single point (24 atoms, 54 k-points): 5.0 min on 32 vCPUs (Intel Xeon).", "Our DFT code, DD-RSH-CAM's screened stand-in single point with band energies (24 atoms, 54 k-points, bands at 3 k-points): 5.9 min on 32 vCPUs (Intel Xeon).", "Our DFT code, r²SCAN single point (24 atoms, 24 k-points): 25 s on 4 vCPUs (Intel Xeon 6975P-C).", "Our DFT code, HSE06 single point with band energies (24 atoms, 54 k-points, bands at 3 k-points): 5.2 min on 32 vCPUs (Intel Xeon).", "Our DFT code, r²SCAN single point with band energies (24 atoms, 48 k-points, bands at 4 k-points): 47 s on 4 vCPUs (Intel Xeon).", "Our DFT code, r²SCAN DFPT Γ-point phonons, permittivity and Born charges with their ground state (24 atoms, 96 k-points, further k-points of its own for the field's response): 9.1 min on 16 vCPUs (Intel Xeon).", "pydefect, finite-size charge corrections, 13 runs: 2 to 4 s each on 4 vCPUs, summing to 36 s.", "Its runs, timed or not, include those on the perfect crystal, and the semilocal search for the defect's structures."]}}